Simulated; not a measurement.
{"formula": "Sc4C2ON", "space_group": "I-4m2", "property": "optical response and colour of a metal", "method": {"name": "r²SCAN", "program": "dft", "known_error": "In our tests on 21 metals, its reflectance near 633 nm missed the measured one by 4 percentage points in the median, but by 19 to 28 in copper, TiN and AuAl₂, and in an earlier test by 38 in VN."}, "notes": ["The spectrum is that of independent particles, without local fields or spin–orbit coupling. The free electrons' damping isn't calculated, but taken as 0.1 eV. The transitions between bands are smeared by 0.1 eV, and their lifetimes, which would smooth peaks and dips, are left out.", "A reflectance is a flat surface's at normal incidence, and the colour is that of its mirror reflection in daylight. They and ε are means over polarisations. The film is free-standing and has that mean ε, and the sunlight is AM1.5G. The sphere is far smaller than the wavelength, and a value for a range is a mean over photon energy.", "The lowest plasmon is taken as the first energy at which ε₁ rises through zero with an ε₂ under 2, or under 5 if that zero is sharp. The strongest peak of energy loss can lie far higher. Over 8 eV ε₁ often grazes zero, so the plasmon can be many eV wide, and another zero could have counted. Its energy hasn't been tested against measurement."], "values": {"unscreened_plasma_energy_of_free_electrons_eV": 3.64, "least_unscreened_plasma_energy_over_polarisations_eV": 3.01, "polarisation_of_plasmon_and_onset": "across c", "lowest_plasmon_eV": 13.49, "interband_onset_eV": null, "reflectance_percent": {"450 nm": 28, "550 nm": 32, "633 nm": 31, "650 nm": 31}, "permittivity_at_633_nm": {"ε1": 3.0, "ε2": 6.6}, "interband_ε2": {"0.5 eV": 21, "0.75 eV": 16, "1 eV": 10, "1.25 eV": 8.7, "1.5 eV": 7.5, "2 eV": 6.5, "3 eV": 5.4, "5 eV": 6.5}, "colour_CIELAB": {"L*": 63, "a*": -2, "b*": 4, "C*": 5}, "sunlight_absorbed_by_an_opaque_piece_percent": 59, "daylight_through_a_10_nm_film_percent": 51, "width_of_hyperbolic_range_eV": 0.0, "absorption_of_a_small_sphere_in_water_um2_per_um3": {"400 to 700 nm": 20, "700 to 1350 nm": 13}, "mean_interband_ε2_from_800_to_2500_nm": 12}, "structure": {"cell": {"a": 4.566, "c": 9.166}, "sites": [["Sc", "4e", 0, 0, 0.2504], ["Sc", "4f", 0, 0.5, 0.5052], ["C", "2a", 0, 0, 0], ["C", "2c", 0, 0.5, 0.25], ["O", "2b", 0, 0, 0.5], ["N", "2d", 0, 0.5, 0.75]], "relaxed_in": "r²SCAN", "starting_structure": "a calculated one from the Alexandria database"}, "ground_state": {"method": "r²SCAN", "program": "dft", "energy_above_hull_meV_per_atom": 89, "magnetic_order": "none"}, "notes_on_the_results": {"notes": ["The free electrons' plasma energy is 3.64 eV (3.9 across c and 3.0 along c). The plasmon is given for light polarised across c, where the crystal conducts best. That polarisation's ε₁ first rises through zero at 1.72 eV, but with an ε₂ of 7.7 that is too damped to count as a plasmon. The lowest zero that is sharp, or has little loss, is the plasmon at 13.49 eV.", "Up to 8 eV, the mean ε₂ of the transitions between bands has a local peak of 7.0 at 5.7 eV. For light polarised across c, the ε₂ of the transitions between bands is already over 1 at 0.3 eV, the lowest energy that is looked at, so no onset is given. A clear window, in which it stays under 1 just above the plasmon, is looked for only where the plasmon lies under 5 eV.", "At 633 nm, depending on the polarisation, it reflects 32% across c and 28% along c, a contrast of 4 points.", "The absorption of a small sphere of it in water has no strong, clear peak between 0.5 and 5 eV. The sphere's plasmon needs ε₁ near −3.5 and a small ε₂.", "From 1.19 eV to 1.72 eV, ε₁ is negative for one polarisation and positive for another, and that is the widest of several such stretches. But to count as hyperbolic it has to be larger in size than ε₂ in both, and no such range is 0.05 eV wide. Within that stretch it comes nearest at 1.34 eV, where ε is −3.2 + 10i across c and 2.1 + 6.5i along c."]}, "run_times": {"this_property": ["r²SCAN single point with independent-particle optics (8 atoms, 600 k-points, 84 bands, k·p interpolation between the k-points): 1.7 min on 4 vCPUs (Intel Xeon)."]}}